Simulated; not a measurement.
{"step": "N–H → bare N + H on a nearby anion", "site": "a dangling bond on N, backed by three Ga", "place": "0.8 Å into the GaN from interface 2, the N face, (000-1), of GaN under Si₃N₄", "stack": "Si₃N₄ on the polar faces of GaN", "series": ["the step X–H → bare X + H on a nearby anion (X is the site's own atom), at the dangling bonds in a stack of Si₃N₄ on the polar faces of GaN", "X–H → bare X + H on a nearby anion (X is the site's own atom), at the dangling bond that H162 leaves in a stack of Si₃N₄ on the polar faces of Al₀.₂₅Ga₀.₇₅N, and in stacks of the same bonding, by the channel's share of Al"], "model": "The clean cell has 292 atoms and is 11.5 × 11.5 Å in the plane. It repeats 12 Å of GaN and 11 Å of amorphous Si₃N₄, with no vacuum. In the plane the GaN has r²SCAN's lattice constant (a = 3.184 Å). The film is one small network of about 3.0 g/cm³, which stands in for the glass. 10% of its atoms are H, which its band edges and permittivity leave out. Interface 1 has 13 Ga–N bonds to the film. Interface 2 has seven N–Si bonds to the film, with three threefold N atoms left unbonded to it. Both faces' bonding was chosen by counting electrons, to fill every bond and to offset the crystal's polarisation. In r²SCAN the highest filled level, which lies mostly on N in the film, is 0.4 eV over the channel's valence edge. The cell has one twofold N atom, five fourfold N atoms and one fivefold Si atom. The cell is one of 48 networks that were annealed by switching bonds under a model of springs, with 21 H atoms on chosen sorts of site. The learned potential PET-MAD relaxed the lowest, and r²SCAN chose among eight for a low energy, a clean gap, a small field in the channel and a usual density. The cell was aged until 47 anneals and pushes with PET-MAD proposed nothing that r²SCAN put 0.01 eV lower. r²SCAN then relaxed its atoms and its period. A real interface has many local structures, and this is only one.", "method": "Plane-wave PAW DFT in our DFT code, with waves that fade out about a cutoff of 510 eV and end at 561, the one k-point (¼, ¼, ¼) and 0.01 eV of Gaussian smearing. A model of springs sketched routes for this step, with its possible partners and the sides from which they meet. A learned potential followed those, and proposed 2 routes. The meta-GGA r²SCAN took a single point at each one's top, and relaxed the ends of the lowest 1, with all atoms free in a fixed lattice. It ran a climbing-image nudged elastic band of five inner images on 1 of them. The screened hybrid HSE06 then relaxed that route's ends and band again. The values in the double range-separated hybrid HISS are single points on HSE06's structures. The values in the GGA RPBE are single points on r²SCAN's structures. The periodic images of each stage's fitted dipole are removed by this study's own model of layered dielectrics. Every functional's start, top and end were solved with a search for lower electronic states. This is one step at one site of one model, and another mechanism can be lower. The energies have no vibrations, tunnelling or temperature.", "known_errors": "Against 10 measured activation energies of H₂'s reaction with dangling bonds and of the H's loss, with zero-point terms, HSE06 was 0.35 eV off on average (16% of their size). That missed our marks, but beat predicting no change between like cases. The others' mean misses were: HISS 0.36 eV (17%), r²SCAN 0.39 eV (18%). At the Si and Ge of a channel, its barriers counted from H₂ in the gas were on average 0.33 eV too low (21%), and its energies to free an H atom 0.48 eV too high (18%). Some of the measured barriers count from H₂ dissolved in the oxide, which could move that first error by 0.1 eV (6%) either way. Those are all in Si, SiGe, SiC or SiO₂, and no other material's, passivant's or step's energy was checked. In 162 cases drawn at random, a wider search from another seed found a top over 0.1 eV lower in r²SCAN for 11, by up to 1.05 eV (65% of its barrier). In 124 cases, VASP's r²SCAN barrier on the same structures differed by 0.01 eV on average (0.9%).", "conventions": "The reaction energy is the end's less the start's. Each is this route's own local minimum, with the reactants or the products side by side, and their lowest form can lie well under it. Atoms keep their numbers in the clean stack, but for added ones and the site's own H, which follow those, and z runs across the layers. Each near atom is given in one periodic image, so a bond may cross the cell's edge. An IAO charge is an atom's charge in our DFT code's intrinsic atomic orbitals.", "bonds_in_HSE06": {"broken": ["N15–H293"], "formed": ["N173–H293"]}, "barrier_eV": {"HSE06": 0.8, "HISS": 1.0, "r²SCAN": 0.73, "RPBE": 0.54}, "reverse_barrier_eV": {"HSE06": 0.67, "HISS": 0.85, "r²SCAN": 0.62, "RPBE": 0.43}, "reaction_energy_eV": {"HSE06": 0.13, "HISS": 0.15, "r²SCAN": 0.11, "RPBE": 0.11}, "agreement_of_the_functionals": {"spread_of_the_barrier": "0.46 eV, or 58% of HSE06's barrier", "all_give_the_reaction_energy_one_sign": true}, "paths": {"HSE06": {"distance_along_it_angstrom": [0.0, 0.4, 0.9, 1.3, 1.64, 1.96, 2.27], "uncorrected_energy_eV": [0.0, 0.04, 0.33, 0.81, 0.36, 0.17, 0.15], "lengths_angstrom": {"N15–H293": [1.02, 1.03, 1.07, 1.36, 1.77, 2.04, 2.11], "N173–H293": [2.5, 2.31, 1.87, 1.39, 1.09, 1.04, 1.03]}}, "r²SCAN": {"distance_along_it_angstrom": [0.0, 0.42, 0.8, 1.26, 1.56, 1.9, 2.2], "uncorrected_energy_eV": [0.0, 0.05, 0.25, 0.73, 0.37, 0.14, 0.12], "lengths_angstrom": {"N15–H293": [1.02, 1.03, 1.06, 1.36, 1.73, 2.03, 2.09], "N173–H293": [2.48, 2.26, 1.93, 1.4, 1.11, 1.04, 1.03]}}}, "hydrogen's_vibrations_in_r²SCAN": {"moving_atoms_with_all_others_held": ["H293"], "harmonic_modes_per_cm": {"start": [843, 1029, 3273], "top": ["1477i", 1277, 1433], "end": [761, 1281, 3038]}, "zero_point_energy_to_add_eV": {"barrier": {"H": -0.151, "D": -0.107}, "reverse_barrier": {"H": -0.147, "D": -0.104}, "reaction_energy": {"H": -0.004, "D": -0.003}}}, "rates": {"about": "Estimates as (kT/h) exp(−barrier/kT), with any zero-point term above, and with no entropy or tunnelling. They are for atoms that already lie as at that end, so the supply of a reactant isn't in them. A barrier under 0.15 eV has none, nor has a path with no top between its ends, or an end that is held or that lies over a dip. The isotope ratio is from the harmonic partition functions of the modes above. An error of 0.1 eV is a factor of 18 at 125 °C, and of 6 at 400 °C.", "forward at 125 °C": {"log10_per_second": {"HSE06": 4.7, "HISS": 2.2, "r²SCAN": 5.6, "RPBE": 8.0}, "spread_in_decades": 5.8, "rate_over_that_with_D_for_every_moving_H": 3.9}, "forward at 400 °C": {"log10_per_second": {"HSE06": 8.3, "HISS": 6.8, "r²SCAN": 8.8, "RPBE": 10.2}, "spread_in_decades": 3.4, "rate_over_that_with_D_for_every_moving_H": 2.4}, "reverse at 125 °C": {"log10_per_second": {"HSE06": 6.3, "HISS": 4.0, "r²SCAN": 6.9, "RPBE": 9.3}, "spread_in_decades": 5.3, "rate_over_that_with_D_for_every_moving_H": 3.7}, "reverse at 400 °C": {"log10_per_second": {"HSE06": 9.2, "HISS": 7.9, "r²SCAN": 9.6, "RPBE": 11.0}, "spread_in_decades": 3.1, "rate_over_that_with_D_for_every_moving_H": 2.3}}, "electrons_in_HSE06": {"gap of GaN, eV": 3.21, "start": {"iao_charges": {"H293": 0.31, "N15": -0.83, "N173": -1.19}, "localised orbitals over the valence edge of GaN": [{"eV": -0.17, "spin": "both", "filling": 1.0, "largest_shares": {"N173": 0.23, "N263": 0.06, "N268": 0.06, "N270": 0.04}}]}, "top": {"iao_charges": {"H293": 0.29, "N15": -0.88, "N173": -1.08}}, "end": {"iao_charges": {"H293": 0.3, "N15": -0.94, "N173": -1.02}, "localised orbitals over the valence edge of GaN": [{"eV": 0.1, "spin": "both", "filling": 1.0, "largest_shares": {"N15": 0.42, "N7": 0.11}}]}}, "ends_in_HSE06": {"start": [{"atom": "H293", "bonds_angstrom": {"N15": 1.021}}, {"atom": "N15", "bonds_angstrom": {"H293": 1.021, "Ga29": 1.924, "Ga30": 1.943, "Ga22": 1.958}, "bond_angles_degrees": [103.7, 105.2, 109.6, 111.2, 111.9, 114.9]}, {"atom": "N173", "bonds_angstrom": {"Si230": 1.686, "Si204": 1.693}, "bond_angles_degrees": [133.4]}], "end": [{"atom": "H293", "bonds_angstrom": {"N173": 1.032}}, {"atom": "N15", "bonds_angstrom": {"Ga29": 1.86, "Ga30": 1.874, "Ga22": 1.899}, "bond_angles_degrees": [107.7, 109.5, 114.2]}, {"atom": "N173", "bonds_angstrom": {"H293": 1.032, "Si204": 1.774, "Si230": 1.779}, "bond_angles_degrees": [109.0, 112.8, 134.8]}]}, "near_atoms_in_HSE06_angstrom": {"start": {"H293": [0.81, 0.25, 0.34], "N15": [0.88, 0.26, 1.36], "N173": [-1.17, -0.41, -1.04], "Ga30": [-0.43, 1.6, 1.89], "Ga29": [0.47, -1.53, 1.92], "H174": [-1.41, -1.86, 0.49], "Si230": [-0.68, -1.78, -1.89], "Si204": [-2.1, 0.94, -1.45], "H161": [-2.42, 0.92, 0.59], "N13": [-1.36, -2.02, 1.5], "N14": [-2.24, 1.03, 1.58], "H176": [2.26, -0.93, -1.87], "Ga22": [2.66, 0.81, 1.96], "H172": [1.73, 1.55, -2.26], "N183": [-1.44, 2.59, -1.21], "N246": [0.18, -3.13, -1.0], "N260": [0.53, -1.38, -3.04], "N3": [1.85, -2.74, 1.11], "N263": [-3.84, 0.99, -0.96], "N237": [-2.73, 0.6, -3.05], "N1": [3.06, 2.53, 1.43], "N45": [-0.44, 1.56, 3.87], "N44": [0.44, -1.53, 3.88], "N252": [-1.87, -2.29, -3.11]}, "top, those over 0.1 Å from the start": {"H293": [0.0, 0.0, 0.0], "N15": [0.73, 0.21, 1.13], "N173": [-0.96, -0.28, -0.97], "H174": [-1.46, -1.96, 0.49], "H161": [-2.56, 0.92, 0.59], "Ga22": [2.52, 0.77, 1.8], "N252": [-1.82, -2.24, -3.04]}, "end, those over 0.1 Å from the start": {"H293": [-0.41, -0.12, -0.36], "H174": [-1.43, -1.99, 0.5], "Si204": [-2.15, 1.05, -1.47], "Ga22": [2.57, 0.78, 1.89]}}, "run_times": ["r²SCAN relaxation in our DFT code (292 atoms): 60 s on 16 vCPUs (AMD EPYC).", "r²SCAN single point with a search for lower states in our DFT code, 4 runs (292 atoms): 124 to 361 s each on 16 vCPUs (AMD EPYC, Intel Xeon).", "sketches of the reaction's routes from a model of springs: 4 s on 2 vCPUs (AMD EPYC).", "searches for saddles and their ends with a learned potential, and not DFT (292 atoms): 16 s on one shared H100.", "r²SCAN single point in our DFT code, 2 runs (292 atoms): 106 to 113 s each on 16 vCPUs (AMD EPYC 9755, Intel Xeon Platinum 8488C).", "r²SCAN relaxation of a reaction's end in our DFT code, 2 runs (292 atoms): 90 to 105 s each on 16 vCPUs (AMD EPYC, Intel Xeon).", "r²SCAN elastic band in our DFT code (292 atoms): 1,675 s on 16 vCPUs (Intel Xeon).", "HSE06 relaxation in our DFT code (292 atoms): 520 s on 16 vCPUs (AMD EPYC).", "HSE06 single point with a search for lower states in our DFT code (292 atoms): 599 s on 32 vCPUs (AMD EPYC).", "HSE06 relaxation of a reaction's end in our DFT code, 2 runs (292 atoms): 564 to 660 s each on 16 vCPUs (AMD EPYC, Intel Xeon).", "HSE06 elastic band in our DFT code (292 atoms): 1,809 s on 32 vCPUs (AMD EPYC).", "HSE06 single point with a search for lower states in our DFT code, 3 runs (292 atoms): 41 to 46 s each on one H100.", "HISS single point with a search for lower states in our DFT code, 3 runs (292 atoms): 52 to 68 s each on one H100.", "HISS single point with a search for lower states in our DFT code (292 atoms): 620 s on 32 vCPUs (AMD EPYC).", "RPBE single point with a search for lower states in our DFT code, 4 runs (292 atoms): 113 to 196 s each on 16 vCPUs (AMD EPYC, Intel Xeon).", "r²SCAN displacements of hydrogen in our DFT code, 3 runs (292 atoms): 214 to 326 s each on 16 vCPUs (AMD EPYC, Intel Xeon)."]}